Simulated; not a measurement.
{"title": "On α-AlF₃(01-12) with one added AlF₃ unit, one Al atom takes 3 NMe₂ in exchange for the surface's halide", "sort": "ligand exchange", "process": "A model of a step in thermal atomic layer etching. Materials and reagents are varied systematically, so this pair needn't be a known or workable etch.", "surface": "α-AlF₃(01-12) with one added AlF₃ unit. The reacting atom is the added Al. It starts with 5 F as neighbours, of which 1 F is terminal.", "notation": "Each energy is that of its equation's right side less the left, so it's negative where energy is released. What isn't in square brackets is a gas. NMe₂ is dimethylamide.", "series": [{"series": "On fluorides and fluorinated surfaces, a metal atom takes 3 NMe₂ in exchange for the surface's halide", "what_changes": "the surface", "here": "α-AlF₃(01-12) with one added AlF₃ unit"}, {"series": "On surfaces of AlF₃, a metal atom takes 3 NMe₂ in exchange for the surface's halide", "what_changes": "the face or the site", "here": "α-AlF₃(01-12) with one added AlF₃ unit"}, {"series": "On α-AlF₃(01-12) with one added AlF₃ unit, one Al atom takes 3 of an anionic ligand in exchange for the surface's halide", "what_changes": "the ligand", "here": "NMe₂"}, {"series": "On α-AlF₃(01-12) with one added AlF₃ unit, one Al atom takes one NMe₂ after another", "what_changes": "their number", "here": 3}, {"series": "On fluorides and fluorinated surfaces, a metal atom takes as many NMe₂ as its valence", "what_changes": "the surface", "here": "α-AlF₃(01-12) with one added AlF₃ unit"}], "method": {"slab": "The slab was cut from the crystal, at r²SCAN+rVV10's lattice, as a stoichiometric and nonpolar one whose ending the learned potential PET-MAD chose. Both its sides were relaxed in r²SCAN+rVV10 before its lowest atoms were held. One formula unit was then put on top, in the lowest place that the potential found, as a model of a rough surface. For this record DFT relaxed all but the 56 held atoms of the slab's 196 (Al₄₉F₁₄₇), in a periodic cell of 13.87 by 13.87 Å at 88° (1.92 nm²) that is 32.5 Å high.", "dft": "Plane-wave PAW DFT in our DFT code, with a cutoff of 570 eV (around which the plane waves fade out), the Γ point alone, Gaussian smearing of 0.02 eV and a dipole correction. Each gas is one molecule in a box, at the same cutoff. Structures were converged on r²SCAN+rVV10's own forces, to 0.03 eV/Å unless a doubt says otherwise, by our optimiser, in which a learned potential only chooses the next point. Each energy is then a single point with a search for lower electronic states, magnetic ones included. The values in HSE06-D3(BJ), rev-vdW-DF2, RPBE and ωB97M-V are such single points on r²SCAN+rVV10's structures, and not those methods' own minima or saddles. RPBE has no dispersion term, so can put a state that dispersion binds, as it does a large adsorbed molecule, far too high.", "search": "Each changed surface was searched with the potential PET-MAD-S 1.6, learned from r²SCAN without spin, with D3(BJ) added, in 432 to 480 relaxations from random starts, short hot dynamics, ligands placed anew and hops of anions. Only forms in which every ligand is whole and bonded to the reacting atom, and no other metal atom has moved by over 1.6 Å, were counted. Those counts include a deeper search, from new starts and with more moves of anions, for the surface with 2 NMe₂ on its Al atom and 2 F fewer, the surface with 3 NMe₂ on its Al atom and 3 F fewer and the surface without its Al atom and 3 F. The vacancy was also searched without the limit on moves, which gained 0.1 eV at most. More starts were then made from these states' forms and their relatives' (with other ligands, or more or fewer, on this slab or a like one), and most were first relaxed and ranked with a second learned potential. Such a start led DFT to the given form of [the surface with 2 NMe₂ on its Al atom and 2 F fewer]. This record's counts and times leave out that ranking, and the starts that weren't kept. Molecules' shapes and spins were searched with the learned potential OrbMol-v2. DFT relaxed the lowest one or few of each, and its own lowest is given. A lower form may exist.", "crystal": "The bulk crystal is AlF₃ in the space group R-3c, relaxed in r²SCAN+rVV10, with a 5×5×5 mesh of k-points."}, "known_errors": ["This sort missed our check against the temperatures at which chlorosilanes and TiCl₄ begin to etch fluoride powders, which tests only an order. Over 17 cases, the energy of an atom's whole removal from one flat face in r²SCAN+rVV10 put 28 of 38 like pairs (74%) in the measured order, where the mark was 75% and chance gives 50%. Those cases rest on seven slabs, and no other ligand or sort of surface was tested.", "A search with twice the effort and another seed led DFT to a form of one of the changed surfaces over 0.1 eV lower in 11 of 46 repeated cases (by up to 1.33 eV). Those repeats were made without any deeper search. On halides, slabs with 1.5 to 2.1 times the atoms changed 12 cases' energies by 0.076 eV on average (2.1% of their mean size), and by at most 0.22. VASP, on the same structures and where it found the same total moments, changed 26 cases' energies by 0.035 eV on average (1.3% of their mean size), and by at most 0.18. A finer k-mesh changed 24 cases' energies by 0.007 eV on average (0.2% of their mean size), and by at most 0.08.", "With two or more ligands on the atom, one search alone can miss a far lower form. ", "Molecules and crystals passed our check of the changes between like cases, against measured or tabulated enthalpies, which include the vibrations that these energies lack. r²SCAN+rVV10's mean errors, with their shares of the enthalpies' mean size, were 0.17 eV (5%) for 19 sublimations of halides, 0.10 eV (9%) for 13 gaseous dimers and adducts, 0.31 eV (33%) for 9 gas reactions that each exchange two to four F for Cl (half of it from InF₃ alone) and 0.33 eV (35%) for 4 reactions that form gaseous acetylacetonates. In the first two groups its values mostly lie above the enthalpies. On r²SCAN+rVV10's structures the four shares were 4, 8, 50 and 52% in HSE06-D3(BJ); 11, 10, 39 and 46% in rev-vdW-DF2; 43, 42, 41 and 53% in RPBE; 4, 5, 35 and 24% in ωB97M-V.", "Energies are electronic ones, extrapolated to no smearing, with no zero-point, thermal or entropy terms and no spin–orbit coupling. They hold for this slab and coverage, and the slab's size wasn't varied for this case.", "These are differences between minima. No barrier was calculated, nor any decomposition of the ligands, and each gas is the one written molecule, though some would condense or form larger ones."], "values": [{"quantity": "energy to take up the last ligand from its acid", "definition": "[the surface with 2 NMe₂ on its Al atom and 2 F fewer] + HNMe₂ → [the surface with 3 NMe₂ on its Al atom and 3 F fewer] + HF", "eV": {"r²SCAN+rVV10": 1.45, "HSE06-D3(BJ)": 1.33, "rev-vdW-DF2": 1.34, "RPBE": 1.7, "ωB97M-V": 1.35}, "agreement": "The 4 methods with dispersion agree on the sign, and span 0.12 eV, or 8% of r²SCAN+rVV10's value. RPBE, without dispersion, has the same sign as r²SCAN+rVV10."}, {"quantity": "energy for the atom to leave with its ligands", "definition": "[the surface with 3 NMe₂ on its Al atom and 3 F fewer] → [the surface without its Al atom and 3 F] + Al(NMe₂)₃", "eV": {"r²SCAN+rVV10": 4.15, "HSE06-D3(BJ)": 3.85, "rev-vdW-DF2": 3.52, "RPBE": 1.17, "ωB97M-V": 4.14}, "agreement": "The 4 methods with dispersion agree on the sign, and span 0.63 eV, or 15% of r²SCAN+rVV10's value. RPBE, without dispersion, has the same sign as r²SCAN+rVV10."}, {"quantity": "energy for the atom to leave as its plain halide", "definition": "[the starting surface] → [the surface without its Al atom and 3 F] + AlF₃", "eV": {"r²SCAN+rVV10": 3.51, "HSE06-D3(BJ)": 3.19, "rev-vdW-DF2": 2.85, "RPBE": 1.82, "ωB97M-V": 3.32}, "agreement": "The 4 methods with dispersion agree on the sign, and span 0.66 eV, or 19% of r²SCAN+rVV10's value. RPBE, without dispersion, has the same sign as r²SCAN+rVV10."}, {"quantity": "energy of the whole removal from this site", "definition": "[the starting surface] + 3 HNMe₂ → [the surface without its Al atom and 3 F] + Al(NMe₂)₃ + 3 HF", "eV": {"r²SCAN+rVV10": 6.69, "HSE06-D3(BJ)": 6.17, "rev-vdW-DF2": 5.87, "RPBE": 5.21, "ωB97M-V": 6.4}, "agreement": "The 4 methods with dispersion agree on the sign, and span 0.82 eV, or 12% of r²SCAN+rVV10's value. RPBE, without dispersion, has the same sign as r²SCAN+rVV10."}, {"quantity": "energy of the whole removal from the bulk crystal", "definition": "[one Al atom's share of the bulk crystal] + 3 HNMe₂ → Al(NMe₂)₃ + 3 HF", "eV": {"r²SCAN+rVV10": 6.61, "HSE06-D3(BJ)": 6.12, "rev-vdW-DF2": 5.85, "RPBE": 5.2, "ωB97M-V": 6.34}, "agreement": "The 4 methods with dispersion agree on the sign, and span 0.76 eV, or 11% of r²SCAN+rVV10's value. RPBE, without dispersion, has the same sign as r²SCAN+rVV10."}, {"quantity": "dimerisation energy of the product", "definition": "2 Al(NMe₂)₃ → (Al(NMe₂)₃)₂", "eV": {"r²SCAN+rVV10": -2.11, "HSE06-D3(BJ)": -2.09, "rev-vdW-DF2": -1.89, "RPBE": -0.83, "ωB97M-V": -2.14}, "agreement": "The 4 methods with dispersion agree on the sign, and span 0.25 eV, or 12% of r²SCAN+rVV10's value. RPBE, without dispersion, has the same sign as r²SCAN+rVV10."}, {"quantity": "energy to take up the last ligand from another reagent", "definition": "[the surface with 2 NMe₂ on its Al atom and 2 F fewer] + Ga(NMe₂)₃ → [the surface with 3 NMe₂ on its Al atom and 3 F fewer] + GaF(NMe₂)₂", "eV": {"r²SCAN+rVV10": 0.72, "HSE06-D3(BJ)": 0.65, "rev-vdW-DF2": 0.65, "RPBE": 0.79, "ωB97M-V": 0.65}, "agreement": "The 4 methods with dispersion agree on the sign, and span 0.07 eV, or 10% of r²SCAN+rVV10's value. RPBE, without dispersion, has the same sign as r²SCAN+rVV10."}, {"quantity": "energy of the whole removal from this site by that reagent", "definition": "[the starting surface] + 3 Ga(NMe₂)₃ → [the surface without its Al atom and 3 F] + Al(NMe₂)₃ + 3 GaF(NMe₂)₂", "eV": {"r²SCAN+rVV10": 4.48, "HSE06-D3(BJ)": 4.12, "rev-vdW-DF2": 3.8, "RPBE": 2.47, "ωB97M-V": 4.3}, "agreement": "The 4 methods with dispersion agree on the sign, and span 0.68 eV, or 15% of r²SCAN+rVV10's value. RPBE, without dispersion, has the same sign as r²SCAN+rVV10."}], "notes": ["With 2 NMe₂, the Al atom has moved 3.5 Å from its site.", "With 3 NMe₂, the Al atom has moved 3.4 Å from its site."], "states": {"about": "All of these are r²SCAN+rVV10's, unless a key names another method. An atom's number is its place in the cell, and a bonded neighbour is any atom within about 1.3 times the sum of the covalent radii. A slab's gap and edges are those of the whole thin slab at its k-points, surface states and underside included, so they aren't the material's own. Where a molecule has no bound empty level, its LUMO is a state of its box. The dipole is the whole cell's, and is positive where its positive end is on top. Numbers differ from state to state. Positions are those of the reacting atom, its ligands and their bonded neighbours, or of the atoms around a vacancy, with the vacuum along +z.", "each": [{"state": "the starting surface", "formula": "Al₄₉F₁₄₇", "bonded_neighbours_Å": {"Al193": "F195 1.63, F181 1.83, F196 1.84, F194 1.84, F183 1.85"}, "bonds_that_tie_it_to_the_surface_Å": {"Al193": [1.83, 1.84, 1.84, 1.85]}, "bader_charges_e": {"Al193": 2.64}, "gap_eV": {"r²SCAN+rVV10": 6.67, "HSE06-D3(BJ)": 8.11}, "band_edges_from_the_vacuum_eV": {"r²SCAN+rVV10": {"highest_filled": -9.94, "lowest_empty": -3.27}, "HSE06-D3(BJ)": {"highest_filled": -11.13, "lowest_empty": -3.02}}, "dipole_e_Å": 0.18, "positions_Å": "F181 3.50 0.83 16.38; F183 1.04 3.36 16.57; Al193 2.30 2.06 16.99; F194 1.07 0.82 16.41; F195 2.34 2.02 18.61; F196 3.59 3.25 16.41"}, {"state": "the surface with 2 NMe₂ on its Al atom and 2 F fewer", "formula": "Al₄₉C₄H₁₂N₂F₁₄₅", "other_starts_relaxed_by_dft_lie_higher_by_eV": [0.12, 0.54, 0.66, 0.75], "bonded_neighbours_Å": {"Al192": "F193 1.66, F194 1.87, F180 1.90, N195 2.02, N204 2.03"}, "bonds_that_tie_it_to_the_surface_Å": {"Al192": [1.87, 1.9]}, "ligands'_bonds_to_metal_atoms_Å": ["NMe₂: N195–Al36 1.94, N195–Al192 2.02", "NMe₂: N204–Al35 1.94, N204–Al192 2.03"], "rise_from_its_starting_place_Å": 0.06, "bader_charges_e": {"Al192": 2.58, "N195": -1.51, "N204": -1.51, "sum over the ligands": -1.52}, "gap_eV": {"r²SCAN+rVV10": 5.31, "HSE06-D3(BJ)": 6.33}, "dipole_e_Å": 0.85}, {"state": "the surface with 3 NMe₂ on its Al atom and 3 F fewer", "formula": "Al₄₉C₆H₁₈N₃F₁₄₄", "other_starts_relaxed_by_dft_lie_higher_by_eV": [0.12, 0.26], "bonded_neighbours_Å": {"Al192": "N194 1.80, N203 2.07, N212 2.08, F180 1.88, F193 1.92"}, "bonds_that_tie_it_to_the_surface_Å": {"Al192": [1.88, 1.92]}, "ligands'_bonds_to_metal_atoms_Å": ["NMe₂: N194–Al192 1.80", "NMe₂: N203–Al36 1.93, N203–Al192 2.07", "NMe₂: N212–Al35 1.93, N212–Al192 2.08"], "rise_from_its_starting_place_Å": 0.16, "bader_charges_e": {"Al192": 2.55, "N194": -1.47, "N203": -1.5, "N212": -1.5, "sum over the ligands": -2.35}, "gap_eV": {"r²SCAN+rVV10": 2.75, "HSE06-D3(BJ)": 3.72}, "band_edges_from_the_vacuum_eV": {"r²SCAN+rVV10": {"highest_filled": -5.11, "lowest_empty": -2.36}, "HSE06-D3(BJ)": {"highest_filled": -5.8, "lowest_empty": -2.08}}, "dipole_e_Å": 1.16, "positions_Å": "Al35 3.92 0.37 14.89; Al36 7.45 3.83 14.87; F180 4.55 3.36 16.40; Al192 5.75 2.11 17.14; F193 7.00 0.80 16.52; N194 5.73 2.13 18.94; C195 4.90 2.98 19.76; C196 6.57 1.28 19.77; H197 4.26 3.62 19.15; H198 5.50 3.64 20.42; H199 4.24 2.40 20.43; H200 7.21 0.64 19.16; H201 5.98 0.63 20.43; H202 7.24 1.87 20.42; N203 7.14 3.60 16.76; C204 6.68 4.85 17.41; C205 8.37 3.20 17.52; H206 5.81 5.27 16.91; H207 7.48 5.59 17.41; H208 6.42 4.65 18.45; H209 8.10 3.05 18.57; H210 9.12 3.99 17.48; H211 8.81 2.28 17.14; N212 4.22 0.76 16.76; C213 2.99 1.26 17.44; C214 4.60 -0.48 17.51; H215 2.60 2.15 16.97; H216 3.22 1.48 18.49; H217 2.22 0.48 17.44; H218 5.44 -0.99 17.06; H219 3.75 -1.17 17.56; H220 4.86 -0.21 18.53"}, {"state": "HNMe₂", "formula": "C₂H₇N", "bonded_neighbours_Å": {"H1": "N2 1.01"}, "bader_charges_e": {"H1": 0.34, "N2": -1.03}}, {"state": "HF", "formula": "HF", "bonded_neighbours_Å": {"H1": "F2 0.92"}, "bader_charges_e": {"H1": 0.72, "F2": -0.72}}, {"state": "the surface without its Al atom and 3 F", "formula": "Al₄₈F₁₄₄", "bonded_neighbours_Å": {"F180": "Al35 1.66", "F192": "Al45 1.66", "Al45": "F192 1.66, F173 1.84, F169 1.84, F182 1.85, F174 1.86, F168 1.90", "Al34": "F150 1.73, F173 1.76, F149 1.76, F148 1.76, F152 1.76", "Al47": "F146 1.73, F65 1.75, F169 1.76, F145 1.76, F175 1.76", "F182": "Al16 1.76, Al45 1.85", "Al16": "F101 1.73, F102 1.75, F100 1.76, F182 1.76, F103 1.76"}, "gap_eV": {"r²SCAN+rVV10": 6.76, "HSE06-D3(BJ)": 8.2}, "dipole_e_Å": 0.0, "positions_Å": "Al16 -2.95 3.88 14.53; Al34 3.98 3.88 14.53; Al45 0.55 3.86 14.92; Al47 0.38 0.41 14.53; F180 3.59 0.81 16.50; F182 -1.21 4.09 14.41; F192 0.24 4.27 16.49"}, {"state": "Al(NMe₂)₃", "formula": "AlC₆H₁₈N₃", "bonded_neighbours_Å": {"Al1": "N11 1.78, N2 1.78, N20 1.78"}, "bader_charges_e": {"Al1": 2.46, "N2": -1.51, "N11": -1.51, "N20": -1.51}, "homo_lumo_gap_eV": {"r²SCAN+rVV10": 4.44, "HSE06-D3(BJ)": 4.93}, "positions_Å": "Al1 9.42 9.29 8.79; N2 8.18 8.22 9.48; C3 6.86 8.66 9.86; C4 8.38 6.81 9.74; H5 6.66 8.48 10.93; H6 6.08 8.13 9.30; H7 6.73 9.73 9.68; H8 7.65 6.20 9.20; H9 8.27 6.58 10.81; H10 9.38 6.50 9.43; N11 8.94 10.73 7.86; C12 9.74 11.92 7.73; C13 7.69 10.84 7.14; H14 10.67 11.83 8.30; H15 9.21 12.81 8.11; H16 10.01 12.13 6.69; H17 7.10 9.93 7.23; H18 7.07 11.67 7.52; H19 7.86 11.03 6.07; N20 11.15 8.92 9.02; C21 12.19 9.33 8.11; C22 11.67 8.19 10.15; H23 12.75 8.46 7.72; H24 12.93 9.99 8.59; H25 11.77 9.86 7.25; H26 12.40 8.78 10.71; H27 12.18 7.26 9.83; H28 10.87 7.91 10.84"}, {"state": "AlF₃", "formula": "AlF₃", "bonded_neighbours_Å": {"Al1": "F4 1.63, F3 1.63, F2 1.63"}, "bader_charges_e": {"Al1": 2.6, "F4": -0.87}}, {"state": "(Al(NMe₂)₃)₂", "formula": "Al₂C₁₂H₃₆N₆", "other_starts_relaxed_by_dft_lie_higher_by_eV": [0.15], "bonded_neighbours_Å": {"Al1": "N11 1.80, N20 1.80, N48 1.96, N2 1.96", "Al29": "N30 1.81, N39 1.81, N2 1.97, N48 1.98"}, "bader_charges_e": {"Al1": 2.5, "Al29": 2.5, "N48": -1.54}}, {"state": "Ga(NMe₂)₃", "formula": "GaC₆H₁₈N₃", "bonded_neighbours_Å": {"Ga1": "N11 1.81, N20 1.81, N2 1.81"}, "bader_charges_e": {"Ga1": 1.65, "N20": -1.27}}, {"state": "GaF(NMe₂)₂", "formula": "GaC₄H₁₂N₂F", "bonded_neighbours_Å": {"Ga1": "F2 1.76, N3 1.79, N12 1.79"}, "bader_charges_e": {"Ga1": 1.75, "F2": -0.75, "N12": -1.28}}]}, "run_times": ["r²SCAN+rVV10 relaxation in our DFT code, with the learned potential PET-MAD choosing the steps, 11 runs (192 to 220 atoms): 73 to 593 s each on 16 vCPUs (AMD EPYC, AMD EPYC 9755, Intel Xeon).", "r²SCAN+rVV10 single point in our DFT code, with a search for lower electronic states, 11 runs (192 to 220 atoms): 101 to 335 s each on 16 vCPUs (AMD EPYC, AMD EPYC 9755).", "search for low forms with the learned potential PET-MAD and D3(BJ), 9 runs (192 to 220 atoms): 1,987 to 7,269 s each on 16 vCPUs (AMD EPYC, Intel Xeon).", "search for low forms with the learned potential PET-MAD and D3(BJ) (196 atoms): 4,768 s on 32 vCPUs (AMD EPYC).", "rev-vdW-DF2 single point in our DFT code, with a search for lower electronic states, 5 runs (192 to 220 atoms): 75 to 229 s each on 16 vCPUs (AMD EPYC, AMD EPYC 9755, Intel Xeon).", "RPBE single point in our DFT code, with a search for lower electronic states, 5 runs (192 to 220 atoms): 63 to 143 s each on 16 vCPUs (AMD EPYC, AMD EPYC 9755, Intel Xeon).", "HSE06-D3(BJ) single point in our DFT code, with a search for lower electronic states (196 atoms): 17 s on one H200.", "ωB97M-V single point in our DFT code, with a search for lower electronic states (196 atoms): 52 s on one H200.", "HSE06-D3(BJ) single point in our DFT code, with a search for lower electronic states (212 atoms): 21 s on one H100.", "ωB97M-V single point in our DFT code, with a search for lower electronic states (212 atoms): 58 s on one H100.", "HSE06-D3(BJ) single point in our DFT code, with a search for lower electronic states, 3 runs (192 to 220 atoms): 418 to 679 s each on 16 vCPUs (AMD EPYC, Intel Xeon).", "a run of our DFT code that needed more memory, 2 runs (56 to 220 atoms): 200 to 1,880 s each on 16 vCPUs (Intel Xeon).", "ωB97M-V single point in our DFT code, with a search for lower electronic states (220 atoms): 1,689 s on 32 vCPUs (Intel Xeon).", "search for a molecule's low forms with the learned potential OrbMol-v2, 7 runs (2 to 55 atoms): 16 to 375 s each on 8 vCPUs (AMD EPYC, Intel Xeon).", "r²SCAN+rVV10 relaxation of a molecule in our DFT code, with the learned potential OrbMol-v2 choosing the steps, 8 runs (2 to 56 atoms): 12 to 171 s each on 16 vCPUs (AMD EPYC, Intel Xeon).", "r²SCAN+rVV10 single point of a molecule in our DFT code, with a search for lower electronic states, 3 runs (2 to 10 atoms): 29 to 39 s each on 8 vCPUs (AMD EPYC).", "rev-vdW-DF2 single point of a molecule in our DFT code, with a search for lower electronic states, 3 runs (2 to 10 atoms): 18 to 26 s each on 8 vCPUs (AMD EPYC).", "RPBE single point of a molecule in our DFT code, with a search for lower electronic states, 3 runs (2 to 10 atoms): 9 to 13 s each on 8 vCPUs (AMD EPYC).", "HSE06-D3(BJ) single point of a molecule in our DFT code, with a search for lower electronic states, 3 runs (2 to 10 atoms): 19 to 29 s each on 8 vCPUs (AMD EPYC).", "ωB97M-V single point of a molecule in our DFT code, with a search for lower electronic states, 3 runs (2 to 10 atoms): 63 to 83 s each on 8 vCPUs (AMD EPYC).", "ωB97M-V single point in our DFT code, with a search for lower electronic states, 2 runs (192 atoms): 1,727 to 2,219 s each on 16 vCPUs (AMD EPYC).", "r²SCAN+rVV10 single point of a molecule in our DFT code, with a search for lower electronic states, 5 runs (20 to 56 atoms): 36 to 66 s each on 16 vCPUs (AMD EPYC).", "rev-vdW-DF2 single point of a molecule in our DFT code, with a search for lower electronic states, 4 runs (20 to 56 atoms): 24 to 46 s each on 16 vCPUs (AMD EPYC).", "RPBE single point of a molecule in our DFT code, with a search for lower electronic states, 4 runs (20 to 56 atoms): 14 to 21 s each on 16 vCPUs (AMD EPYC).", "HSE06-D3(BJ) single point of a molecule in our DFT code, with a search for lower electronic states, 3 runs (20 to 28 atoms): 13 to 15 s each on one H200.", "ωB97M-V single point of a molecule in our DFT code, with a search for lower electronic states, 3 runs (20 to 28 atoms): 16 to 29 s each on one H200.", "HSE06-D3(BJ) single point of a molecule in our DFT code, with a search for lower electronic states (56 atoms): 274 s on 16 vCPUs (AMD EPYC).", "ωB97M-V single point of a molecule in our DFT code, with a search for lower electronic states (56 atoms): 205 s on 32 vCPUs (Intel Xeon).", "r²SCAN+rVV10 single point of the bulk crystal in our DFT code, with a search for lower electronic states (8 atoms): 4 s on 16 vCPUs (AMD EPYC).", "rev-vdW-DF2 single point of the bulk crystal in our DFT code, with a search for lower electronic states (8 atoms): 4 s on 16 vCPUs (AMD EPYC).", "RPBE single point of the bulk crystal in our DFT code, with a search for lower electronic states (8 atoms): 3 s on 16 vCPUs (AMD EPYC).", "HSE06-D3(BJ) single point of the bulk crystal in our DFT code, with a search for lower electronic states (8 atoms): 42 s on 16 vCPUs (AMD EPYC).", "ωB97M-V single point of the bulk crystal in our DFT code, with a search for lower electronic states (8 atoms): 23 s on one H200."]}